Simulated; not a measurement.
{"formula": "Sc5Co2Ge", "space_group": "I4/mcm", "property": "magnetic ground state among collinear orders", "method": {"name": "r²SCAN", "program": "dft", "known_error": "On metals of V to Ni other than oxides and halides in our tests, it told rightly whether a magnet has a net moment or is an antiferromagnet in 82 of 96, made strong magnets' net moments 14% too large on average, and gave moments to 13 of 22 that have no magnetic order. Its competing phases and elements may have used any of our builds. Put on one zero, their energies agreed within 0.13 meV per atom in nine of ten, but about one magnetic run in fifty ended in another state."}, "notes": ["The moments are spins alone, and a site's is that within a sphere whose radius is about 0.4 of its atom's shortest bond.", "A label such as Sc2 counts that element's sites, in the structure's order.", "r²SCAN puts the magnetic metals Cr, Fe and Co too low in energy beside many of their compounds, so one that has been made can seem unstable, most of all where that element is among its competing phases.", "Plain r²SCAN's moments in the antiferromagnetic metals that we tested were about right where the measured ones are large, but 1 to 2 μB too high where those are about 2 μB or less. Plain r²SCAN also gives moments, small or large, to many metals that have no magnetic order."], "caution": "Some of these results are doubtful; see the notes after them.", "structure": {"cell": {"a": 6.676, "c": 13.717}, "sites": [["Sc", "4c", 0, 0, 0], ["Sc", "16l", 0.1752, 0.6752, 0.1399], ["Co", "8h", 0.3838, 0.8838, 0], ["Ge", "4a", 0, 0, 0.25]], "relaxed_in": "r²SCAN", "starting_structure": "a calculated one from the Alexandria database"}, "values": {"magnetic_order": "antiferromagnetic", "kind_of_order_is_decided_in_this_method": true, "net_moment_μB_per_formula_unit": 0.0, "site_moments_μB": {"Sc2": [0.09, -0.09], "Co": [0.99, -0.99, 0.91, -0.91]}, "list_of_orders": [{"order": "the ground state's order (spins opposed in half of the Co–Co pairs at 3.77 Å and none at 7.08 Å)", "energy_meV_per_magnetic_atom": -8.2}, {"order": "spins opposed in half of the Co–Co pairs at 3.77 Å and all at 7.08 Å", "energy_meV_per_magnetic_atom": -3.4}, {"order": "parallel spins on Co", "energy_meV_per_magnetic_atom": 0}, {"order": "spins opposed in none of the Co–Co pairs at 3.77 Å and all at 7.08 Å", "energy_meV_per_magnetic_atom": 10.7}]}, "ground_state": {"method": "r²SCAN", "program": "dft", "energy_above_hull_meV_per_atom": 74}, "notes_on_the_results": {"notes": ["By their coarse meshes of k-points, the list's energies can be several meV off.", "Spins are parallel out to 2.19 Å, and opposed in half of the Co–Co pairs at 3.79 Å and in all at 5.35 Å. The spins form (110) layers 1.1 to 2.5 Å apart, three up and three down.", "This is the lowest state found from 11 collinear starts. The list's distances and energies, per Co, are from rougher runs with fewer k-points, on the structure relaxed from parallel spins. With the two compared states relaxed and with the full k-points, this state lies 10.5 meV per Co below parallel spins. The list leaves out further states, from +13.7 up.", "In its magnetic order, a distortion strains the crystal by up to 0.4%, which is averaged out in the structure that is given."]}}